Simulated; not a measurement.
{"formula": "MgRhIrIn", "space_group": "F-43m", "property": "relaxed structure and formation energy", "method": {"name": "r²SCAN", "program": "our DFT code", "known_error": "On alloys and other crystals with few anions or none in our tests, it missed measured formation enthalpies by 0.05 eV per atom and volumes by 1.5% on average. Its competing phases and elements may have used any of our builds. Put on one zero, their energies agreed within 0.13 meV per atom in nine of ten, but about one magnetic run in fifty ended in another state."}, "notes": ["A learned potential took the relaxation's first steps, and DFT finished it. No distortion of lower symmetry was looked for, except any that an order of spins or orbitals brings, so the crystal may be unstable against one.", "The values with spin–orbit coupling rest on a further run, with no atom moved. All the others leave it out. In our tests on six compounds, our DFT code and VASP differed by 0.01 eV per atom on average in the coupling's effect on the formation energy.", "The hull is built from a list of measured and predicted phases of these elements, in the same method. Most of those were relaxed by a learned potential and then loosely by DFT, which in a few left the potential's cell as it was.", "In our tests the cohesive energies of 22 transition metals missed by 0.4 eV per atom on average, and a compound carries its elements' errors in proportion.", "The states at the Fermi level are averaged over about 0.1 eV.", "The formation energy is relative to hcp Mg, fcc Rh, fcc Ir and tetragonal In.", "Our list of phases has no other structure of this formula, so none was compared."], "values": {"formation_energy_eV_per_atom": -0.467, "energy_above_hull_meV_per_atom": 21, "cohesive_energy_eV_per_atom": 4.64, "band_gap_eV": 0.0, "states_at_fermi_level_per_eV_per_atom": 0.29, "unenhanced_sommerfeld_coefficient_mJ_per_K2_per_mol_of_atoms": 0.68, "density_g_per_cm3": 11.51, "volume_Å3_per_atom": 15.66, "magnetic_order": "none", "formation_energy_with_spin_orbit_eV_per_atom": -0.454, "band_gap_with_spin_orbit_eV": 0.0, "states_at_fermi_level_with_spin_orbit_per_eV_per_atom": 0.3, "dimensions_of_bonding": 3, "is_polar": false, "nearest_neighbours_Å": {"Mg–Ir": 2.73, "Mg–Rh": 2.73, "Rh–In": 2.73}, "neighbours": {"Mg": "4 Rh at 2.73 Å, 4 Ir at 2.73 Å and 6 In at 3.15 Å", "Rh": "4 In at 2.73 Å, 4 Mg at 2.73 Å and 6 Ir at 3.15 Å", "Ir": "4 Mg at 2.73 Å, 4 In at 2.73 Å and 6 Rh at 3.15 Å", "In": "4 Rh at 2.73 Å, 4 Ir at 2.73 Å and 6 Mg at 3.15 Å"}, "lowest_mixture_of_other_formulas": [{"formula": "MgRh3In2", "space_group": "P-3m1", "share_of_atoms": 0.5, "formation_energy_eV_per_atom": -0.603, "structure_is_by_analogy": true}, {"formula": "Mg2Ir3", "space_group": "C2/m", "share_of_atoms": 0.312, "formation_energy_eV_per_atom": -0.377, "structure_is_from": "the Materials Project"}, {"formula": "MgIrIn", "space_group": "P4_2/mmc", "share_of_atoms": 0.125, "formation_energy_eV_per_atom": -0.412, "structure_is_by_analogy": true}, {"formula": "IrIn2", "space_group": "Fm-3m", "share_of_atoms": 0.062, "formation_energy_eV_per_atom": -0.282, "structure_is_from": "Alexandria"}], "energy_above_that_mixture_meV_per_atom": 21}, "structure": {"cell": {"a": 6.305}, "sites": [["Mg", "4a", 0, 0, 0], ["Rh", "4c", 0.25, 0.25, 0.25], ["Ir", "4d", 0.75, 0.75, 0.75], ["In", "4b", 0.5, 0.5, 0.5]], "relaxed_in": "r²SCAN", "before_relaxation": {"source": "a calculated one from the Alexandria database", "space_group": "F-43m", "cell": {"a": 6.364}, "sites": [["Mg", "4a", 0, 0, 0], ["Rh", "4c", 0.25, 0.25, 0.25], ["Ir", "4d", 0.75, 0.75, 0.75], ["In", "4b", 0.5, 0.5, 0.5]]}}, "notes_on_the_results": {"notes": ["No lower state came from starting with parallel spins."]}, "run_times": {"relaxation_and_ground_state": ["The learned potential PET-MAD, first guess at the structure, which DFT may not use (4 atoms): 10 s on 4 vCPUs (AMD EPYC).", "Our DFT code, r²SCAN single point, 4 runs (4 atoms): from 4 s (8×8×8 k-mesh, light settings) to 6 s (8×8×8 k-mesh, spin-polarised, light settings) on 4 vCPUs (AMD EPYC), summing to 22 s.", "Our DFT code, r²SCAN relaxation, 2 runs (4 atoms, 4 steps): 9 s (9×9×9 k-mesh) and 15 s (15×15×15 k-mesh) on 4 vCPUs (AMD EPYC).", "Our DFT code, r²SCAN single point with band energies (4 atoms, 9×9×9 k-mesh, bands at 132 k-points): 7 s on 4 vCPUs (AMD EPYC).", "Our DFT code, r²SCAN single point with density of states (4 atoms, 13×13×13 k-mesh): 11 s on 4 vCPUs (AMD EPYC).", "Our DFT code, r²SCAN+SOC single point with density of states (4 atoms, 13×13×13 k-mesh): 12 s on 16 vCPUs (AMD EPYC).", "Together these used 8.1 vCPU-minutes."]}}